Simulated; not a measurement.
{"formula": "Zr6RhSb2", "space_group": "P-62m", "property": "relaxed structure and formation energy", "method": {"name": "r²SCAN", "program": "dft", "known_error": "On compounds other than oxides and halides in our tests, it missed measured formation enthalpies by 0.06 eV per atom and volumes by 1.6% on average. Its competing phases and elements may have used any of our builds. Put on one zero, their energies agreed within 0.13 meV per atom in nine of ten, but about one magnetic run in fifty ended in another state."}, "notes": ["A learned potential took the relaxation's first steps, and DFT finished it. No distortion of lower symmetry was looked for, except any that an order of spins or orbitals brings, so the crystal may be unstable against one.", "The values with spin–orbit coupling rest on a further run, with no atom moved. All the others leave it out.", "The hull is built from a list of measured and predicted phases of these elements, in the same method. Most of those were relaxed by a learned potential and then loosely by DFT, which in a few left the potential's cell as it was.", "In our tests the cohesive energies of 22 transition metals missed by 0.4 eV per atom on average, and a compound carries its elements' errors in proportion.", "The states at the Fermi level are averaged over about 0.1 eV.", "A label such as Zr1 counts that element's sites, in the structure's order.", "The formation energy is relative to ω-Zr (lower in r²SCAN than its usual form), fcc Rh and rhombohedral Sb.", "Our list of phases has no other structure of this formula, so none was compared."], "structure": {"cell": {"a": 7.875, "c": 3.648}, "sites": [["Zr", "3f", 0.4065, 0, 0], ["Zr", "3g", 0.7517, 0, 0.5], ["Rh", "1a", 0, 0, 0], ["Sb", "2d", "1/3", "2/3", 0.5]], "relaxed_in": "r²SCAN", "before_relaxation": {"source": "a calculated one from the Open Quantum Materials Database", "space_group": "P-62m", "cell": {"a": 7.888, "c": 3.649}, "sites": [["Zr", "3f", 0.4051, 0, 0], ["Zr", "3g", 0.7503, 0, 0.5], ["Rh", "1a", 0, 0, 0], ["Sb", "2d", "1/3", "2/3", 0.5]]}}, "values": {"formation_energy_eV_per_atom": -0.737, "energy_above_hull_meV_per_atom": 0, "cohesive_energy_eV_per_atom": 5.7, "band_gap_eV": 0.0, "states_at_fermi_level_per_eV_per_atom": 0.63, "unenhanced_sommerfeld_coefficient_mJ_per_K2_per_mol_of_atoms": 1.47, "density_g_per_cm3": 7.58, "volume_Å3_per_atom": 21.77, "magnetic_order": "none", "formation_energy_with_spin_orbit_eV_per_atom": -0.737, "band_gap_with_spin_orbit_eV": 0.0, "states_at_fermi_level_with_spin_orbit_per_eV_per_atom": 0.63, "dimensions_of_bonding": 3, "is_polar": false, "nearest_neighbours_Å": {"Zr–Rh": 2.67, "Zr–Sb": 3.01}, "neighbours": {"Zr1": "4 Sb at 3.01 Å, 1 Rh at 3.20 Å and 8 Zr (2 at 3.27, 4 at 3.34 and 2 at 3.65 Å)", "Zr2": "2 Rh at 2.67 Å (86° apart), 2 Sb at 3.02 Å and 10 Zr at 3.27 to 3.65 Å", "Rh": "9 Zr (6 at 2.67 and 3 at 3.20 Å)", "Sb": "9 Zr (6 at 3.01 and 3 at 3.02 Å)"}, "shortest_distances_of_other_pairs_Å": {"Rh–Rh": 3.65, "Sb–Sb": 3.65}, "lowest_mixture_of_other_formulas": [{"formula": "Zr3Sb", "space_group": "I-4", "share_of_atoms": 0.444, "formation_energy_eV_per_atom": -0.577, "structure_is_from": "the Materials Project"}, {"formula": "Zr2Sb", "space_group": "I4/mmm", "share_of_atoms": 0.333, "formation_energy_eV_per_atom": -0.745, "structure_is_from": "the Materials Project"}, {"formula": "ZrRh", "space_group": "Pnma", "share_of_atoms": 0.222, "formation_energy_eV_per_atom": -0.871, "structure_is_from": "the Materials Project"}], "energy_above_that_mixture_meV_per_atom": -38}, "notes_on_the_results": {"notes": ["The relaxed crystal is itself among the listed phases, one built by analogy with a form of Zr₆CoSb₂.", "No lower state came from starting with parallel spins."]}, "run_times": {"relaxation_and_ground_state": ["The learned potential PET-MAD, first guess at the structure, which DFT may not use (9 atoms): 15 s on 4 vCPUs (AMD EPYC).", "r²SCAN single point, 5 runs (9 atoms): from 12 s (250 k-points, light settings) to 26 s (686 k-points) on 4 vCPUs (AMD EPYC), summing to 98 s.", "r²SCAN relaxation (9 atoms, 250 k-points, 6 steps): 22 s on 4 vCPUs (AMD EPYC).", "r²SCAN single point with band energies (9 atoms, 275 k-points, bands at 132 k-points): 15 s on 16 vCPUs (AMD EPYC).", "r²SCAN single point with density of states (9 atoms, 128 k-points, 1,024-point k-mesh for the density of states): 19 s on 4 vCPUs (AMD EPYC).", "r²SCAN+SOC single point with density of states (9 atoms, 128 k-points, 1,024-point k-mesh for the density of states): 27 s on 16 vCPUs (AMD EPYC).", "Together these used 21 vCPU-minutes."]}}